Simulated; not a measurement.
{"material": "amorphous SiO₂/largely crystalline HfO₂ with an oxide layer of Tm", "family": "dipole layers between amorphous silica and largely crystalline hafnia", "design": {"dopant": "Tm", "codopant": null, "share": 50}, "added_cations_1e14_per_cm2": {"Tm": 7.26}, "method": "Learned potentials made this structure. NEP89 quenched the two films, and PET-MAD relaxed them, and then, with every mass set to 25 u, melted the middle of the stack at 5000 K, held it at 3200 K for 4.5 ps, cooled it to 1400 K in 9 ps and then to 100 K, and relaxed it. r²SCAN in our DFT code at 500 eV (PAW, Γ point, dipole correction) then relaxed it for up to 12 steps, towards 0.12 eV/Å. Atoms tagged 0 stayed where the potentials put them, and those tagged 2 moved as one body. The undoped stacks' and crystalline oxides' values were calculated beforehand in our DFT code, with the same PAW files. A threshold shift is the vacuum step of a blank, which is the same stack with a layer of HfO₂, less this stack's. The learned potential is poor for open 4f shells, so it melted Lu in place of Tm, and only the DFT relaxation tells the two apart. There Tm is trivalent, with its 4f electrons held in the core, so their levels are left out of the gap.", "check_against_measurements": "This method missed its check: for six elements, differences between mean shifts were 0.32 V off, where 0.25 was allowed and predicting no change gives 0.44. That supports a large change's direction, and not its size. The other quantities are unchecked. No measured shift was compared for Tm.", "limits": "There is no silicon channel, gate metal or fixed charge, and the layer was put at the interface by hand. The potentials have no explicit long-range electrostatics. PET-MAD's energies favour large dipoles more than r²SCAN's do, so it probably exaggerates differences between layers. The slab's free faces can set its gap. The melt's height is fixed by an assumed volume for each oxide, which the added thickness mostly repeats.", "note": "This is one small glass. Its step scatters from glass to glass by 0.6 to 1.2 V, depending on the layer, so only the mean of many is a prediction. A state's shares are as our DFT code divides it among the atoms, and another division would give other shares.", "caution": "Some of these results are doubtful; see the notes after them.", "zero_of_the_shifts": "The blank only adds HfO₂ to HfO₂, which should shift nothing, yet its vacuum step lies 0.26 ± 0.05 V from that of the stack with no layer, for an unknown cause. So the zero of these shifts is unsure by about that much, and those from the blank were mostly more negative than the measured ones.", "threshold_shift_of_all_cells_V": {"mean": -0.266, "standard_error": 0.083, "cells": 126, "mean_from_the_stack_with_no_layer": -0.01}, "r2SCAN": {"vacuum_step_hafnia_less_silica_eV": -2.452, "slab_gap_eV": 3.347, "highest_filled_state_shares": {"O": 0.95, "Si": 0.04, "Hf": 0.0, "Tm": 0.0}, "lowest_empty_state_shares": {"O": 0.4, "Si": 0.0, "Hf": 0.6, "Tm": 0.0}, "threshold_shift_V": 0.927, "largest_force_left_eV_per_angstrom": 0.278, "dopants": {"Tm": {"effective_coordination_number": 5.21, "oxygen_bond_angstrom": 2.198, "share_of_its_oxygens_on_Si": 0.52, "share_of_its_oxygens_on_Hf": 0.58}}, "Si_O_Si_bridges": 40, "oxygens_on_one_Si": 17, "O_O_bonds": 0}, "structure_from_the_learned_potentials": {"cell_angstrom": [10.5, 10.5, 29.0], "elements": "O Si Si O O O Si O O O O Si O Si Si O Si Si O O O Si Si O O O O O O O O O Si O O O Si Si O O O Si O O O O Si O Si O Si O O O O Si O O Si Si O O Si Si O O Si O Si O O O Hf O O Hf O O Hf O O O Hf Hf Hf O O Hf O O Hf O O Hf O O O Hf O O O O O O Hf Hf O O O O O O O O O O O Hf Hf O O O O O O Hf Hf O O Hf O O Hf Hf Hf O O O O Hf O Hf Hf Hf O Tm Tm O O O O Tm O Tm O O Tm Tm O Tm O O O Tm", "tags": "11011110011110101111101110110111100101000000001100000110011111001001000012212211222112212211122211111112211121121222122111212212221122222111122111111111111111111111", "positions_angstrom": [[1.908, 1.547, 14.477], [1.88, 8.391, 9.456], [0.545, 3.571, 8.776], [10.03, 1.174, 10.318], [0.27, 4.317, 10.117], [8.734, 4.873, 11.833], [3.879, 1.278, 11.567], [4.433, 6.752, 5.189], [5.133, 9.379, 5.685], [8.776, 9.384, 10.355], [4.858, 5.507, 9.415], [9.422, 7.965, 10.578], [6.518, 9.568, 15.128], [8.955, 9.348, 6.826], [4.584, 8.948, 11.256], [5.259, 4.156, 5.245], [1.227, 5.666, 14.539], [5.13, 9.131, 15.837], [0.561, 7.733, 10.407], [4.814, 1.393, 10.206], [6.382, 5.19, 12.7], [8.358, 6.497, 8.079], [1.193, 1.037, 10.095], [4.356, 2.235, 12.791], [2.284, 1.369, 11.314], [4.256, 7.725, 7.626], [8.861, 6.748, 9.607], [10.395, 5.607, 13.652], [6.817, 6.023, 8.003], [4.402, 10.333, 12.226], [4.126, 10.337, 15.342], [5.424, 8.936, 17.467], [5.856, 0.379, 9.414], [9.848, 2.943, 7.802], [9.446, 10.3, 8.04], [5.047, 7.838, 12.291], [4.066, 5.213, 5.623], [0.697, 2.586, 14.778], [5.896, 3.523, 7.655], [5.955, 1.586, 5.73], [10.474, 4.151, 5.512], [6.244, 3.152, 6.109], [1.408, 8.662, 7.862], [2.59, 8.597, 5.622], [10.284, 9.016, 5.9], [8.441, 7.936, 7.399], [7.259, 4.252, 11.644], [1.473, 2.237, 9.052], [6.064, 0.06, 6.343], [7.864, 3.404, 5.923], [1.165, 8.214, 6.329], [2.559, 4.74, 5.175], [1.379, 4.453, 7.678], [7.422, 0.88, 9.476], [1.381, 10.01, 9.756], [1.242, 4.994, 6.127], [0.971, 6.608, 6.158], [2.498, 6.753, 9.172], [8.51, 2.64, 13.6], [8.94, 0.267, 9.514], [5.736, 9.448, 10.191], [6.872, 4.143, 10.066], [9.262, 3.897, 6.587], [3.867, 6.323, 8.416], [3.232, 8.669, 10.452], [5.434, 0.229, 7.843], [4.122, 8.143, 6.028], [9.2, 7.442, 12.079], [6.134, 4.733, 8.716], [9.126, 5.378, 7.229], [7.634, 10.082, 6.186], [3.843, 5.244, 7.222], [9.041, 10.183, 19.674], [5.538, 7.638, 22.008], [5.536, 10.361, 21.814], [3.843, 7.495, 18.09], [9.037, 7.638, 22.006], [7.289, 5.152, 23.769], [1.797, 5.25, 19.63], [7.297, 0.858, 20.211], [9.04, 10.361, 21.815], [0.287, 2.711, 23.819], [9.037, 3.859, 23.396], [8.989, 5.404, 19.685], [2.33, 0.314, 16.142], [3.786, 5.152, 23.77], [9.035, 2.387, 22.006], [3.787, 2.174, 18.486], [3.786, 7.96, 23.821], [7.287, 2.71, 23.825], [7.465, 7.494, 17.306], [0.306, 0.957, 20.157], [8.188, 3.996, 14.444], [9.039, 9.108, 23.398], [0.288, 7.96, 23.821], [0.288, 10.402, 23.772], [2.006, 0.816, 18.148], [2.045, 10.028, 19.687], [10.148, 2.609, 13.539], [0.931, 6.722, 15.724], [2.468, 8.943, 17.34], [3.685, 0.936, 20.151], [8.946, 8.729, 16.692], [0.286, 5.152, 23.77], [2.038, 3.858, 23.396], [6.585, 4.319, 15.625], [1.992, 6.59, 18.143], [5.755, 2.487, 15.13], [7.287, 10.401, 23.772], [5.152, 3.558, 18.778], [4.662, 4.886, 15.225], [9.039, 5.112, 21.812], [0.262, 9.085, 19.06], [2.038, 10.361, 21.815], [5.538, 5.112, 21.813], [5.538, 2.387, 22.009], [7.27, 6.5, 20.226], [5.538, 3.858, 23.396], [7.287, 6.523, 22.296], [3.851, 8.868, 19.609], [3.792, 6.088, 19.98], [7.486, 4.012, 19.883], [2.038, 2.386, 22.007], [9.039, 6.589, 18.036], [3.787, 2.711, 23.822], [3.787, 1.272, 22.298], [5.757, 5.221, 19.709], [7.288, 7.96, 23.823], [2.036, 5.112, 21.813], [2.038, 9.108, 23.397], [10.431, 4.174, 19.068], [7.532, 3.816, 17.184], [0.286, 6.522, 22.295], [5.538, 9.108, 23.398], [0.286, 1.272, 22.296], [2.037, 7.638, 22.005], [3.787, 10.402, 23.773], [8.951, 0.996, 18.097], [7.446, 9.025, 19.109], [0.499, 8.063, 17.132], [2.307, 3.413, 19.018], [7.286, 1.272, 22.298], [3.787, 6.523, 22.295], [5.688, 10.026, 19.554], [2.462, 5.953, 13.53], [3.703, 3.102, 14.685], [0.214, 5.732, 11.518], [0.037, 2.059, 16.177], [0.246, 6.386, 20.27], [7.477, 2.701, 12.308], [8.106, 1.213, 14.302], [7.11, 2.404, 18.604], [0.557, 9.809, 15.928], [5.915, 0.816, 13.909], [7.266, 6.406, 15.558], [5.505, 0.958, 18.239], [0.375, 2.292, 18.386], [4.508, 6.487, 13.777], [3.302, 2.146, 16.556], [9.096, 0.232, 16.012], [4.414, 7.705, 15.56], [1.468, 4.043, 15.012], [5.661, 6.429, 18.054], [8.304, 6.15, 13.553]]}, "structure_after_r2SCAN": {"cell_angstrom": [10.5, 10.5, 29.0], "elements": "O Si Si O O O Si O O O O Si O Si Si O Si Si O O O Si Si O O O O O O O O O Si O O O Si Si O O O Si O O O O Si O Si O Si O O O O Si O O Si Si O O Si Si O O Si O Si O O O Hf O O Hf O O Hf O O O Hf Hf Hf O O Hf O O Hf O O Hf O O O Hf O O O O O O Hf Hf O O O O O O O O O O O Hf Hf O O O O O O Hf Hf O O Hf O O Hf Hf Hf O O O O Hf O Hf Hf Hf O Tm Tm O O O O Tm O Tm O O Tm Tm O Tm O O O Tm", "tags": "11011110011110101111101110110111100101000000001100000110011111001001000012212211222112212211122211111112211121121222122111212212221122222111122111111111111111111111", "positions_angstrom": [[1.906, 1.173, 14.018], [1.911, 8.405, 9.434], [0.545, 3.571, 8.776], [10.096, 1.155, 10.29], [0.235, 4.191, 10.16], [8.71, 4.881, 11.706], [3.921, 1.282, 11.487], [4.433, 6.752, 5.189], [5.133, 9.379, 5.685], [8.777, 9.417, 10.38], [4.86, 5.513, 9.425], [9.434, 8.001, 10.584], [6.712, 9.413, 14.909], [8.955, 9.348, 6.826], [4.635, 8.949, 11.192], [5.259, 4.156, 5.245], [1.286, 5.296, 14.243], [5.335, 8.821, 15.543], [0.574, 7.822, 10.389], [4.857, 1.412, 10.15], [6.361, 5.135, 12.582], [8.358, 6.497, 8.079], [1.254, 1.064, 10.032], [4.473, 2.204, 12.708], [2.339, 1.46, 11.243], [4.256, 7.725, 7.626], [8.91, 6.765, 9.604], [10.419, 5.373, 13.439], [6.817, 6.023, 8.003], [4.39, 10.324, 12.145], [4.268, 10.02, 15.125], [5.581, 8.514, 17.155], [5.902, 0.399, 9.382], [9.848, 2.943, 7.802], [9.446, 10.3, 8.04], [5.167, 7.872, 12.231], [4.066, 5.213, 5.623], [0.727, 2.216, 14.393], [5.896, 3.523, 7.655], [5.955, 1.586, 5.73], [10.474, 4.151, 5.512], [6.244, 3.152, 6.109], [1.408, 8.662, 7.862], [2.59, 8.597, 5.622], [10.284, 9.016, 5.9], [8.441, 7.936, 7.399], [7.27, 4.204, 11.551], [1.51, 2.246, 8.975], [6.064, 0.06, 6.343], [7.864, 3.404, 5.923], [1.165, 8.214, 6.329], [2.559, 4.74, 5.175], [1.379, 4.453, 7.678], [7.456, 0.914, 9.466], [1.53, 10.05, 9.726], [1.242, 4.994, 6.127], [0.971, 6.608, 6.158], [2.48, 6.729, 9.168], [8.47, 2.554, 13.5], [8.964, 0.284, 9.507], [5.785, 9.465, 10.148], [6.871, 4.076, 9.999], [9.262, 3.897, 6.587], [3.867, 6.323, 8.416], [3.285, 8.599, 10.428], [5.434, 0.229, 7.843], [4.122, 8.143, 6.028], [9.247, 7.46, 12.087], [6.134, 4.733, 8.716], [9.126, 5.378, 7.229], [7.634, 10.082, 6.186], [3.843, 5.244, 7.222], [9.152, 9.722, 19.121], [5.642, 7.109, 21.453], [5.641, 9.832, 21.259], [3.93, 7.014, 17.568], [9.142, 7.108, 21.451], [7.394, 4.622, 23.214], [1.916, 4.729, 19.122], [7.402, 0.438, 19.663], [9.144, 9.832, 21.26], [0.391, 2.182, 23.264], [9.142, 3.33, 22.841], [9.074, 4.72, 19.087], [2.33, -0.118, 15.636], [3.891, 4.623, 23.214], [9.14, 1.858, 21.451], [3.908, 1.693, 17.951], [3.891, 7.431, 23.266], [7.391, 2.181, 23.27], [7.638, 6.999, 17.359], [0.359, 0.486, 19.631], [8.136, 3.856, 14.429], [9.143, 8.579, 22.843], [0.392, 7.431, 23.266], [0.393, 9.873, 23.217], [2.158, 0.321, 17.656], [2.221, 9.456, 19.128], [10.09, 2.473, 13.273], [1.129, 6.383, 15.392], [2.51, 8.498, 17.033], [3.851, 0.408, 19.607], [8.971, 8.436, 16.707], [0.391, 4.623, 23.214], [2.142, 3.329, 22.841], [6.544, 4.312, 15.673], [2.128, 6.092, 17.696], [5.811, 2.407, 15.183], [7.392, 9.872, 23.216], [5.28, 3.132, 18.011], [4.69, 4.793, 15.032], [9.144, 4.582, 21.257], [0.393, 8.57, 18.749], [2.143, 9.831, 21.259], [5.642, 4.583, 21.258], [5.642, 1.858, 21.454], [7.422, 5.985, 19.493], [5.642, 3.329, 22.841], [7.391, 5.994, 21.741], [3.975, 8.321, 19.177], [3.936, 5.533, 19.482], [7.49, 3.341, 19.662], [2.142, 1.857, 21.452], [9.432, 6.172, 17.606], [3.892, 2.182, 23.267], [3.892, 0.742, 21.742], [5.881, 4.649, 19.147], [7.392, 7.43, 23.268], [2.141, 4.582, 21.258], [2.142, 8.578, 22.842], [10.594, 3.675, 18.409], [7.676, 4.082, 17.32], [0.391, 5.993, 21.74], [5.643, 8.579, 22.843], [0.39, 0.743, 21.741], [2.141, 7.109, 21.45], [3.892, 9.873, 23.218], [9.022, 0.611, 17.594], [7.499, 8.518, 18.892], [0.507, 7.576, 16.848], [2.468, 2.871, 18.641], [7.391, 0.743, 21.743], [3.891, 5.994, 21.74], [5.741, 9.6, 19.088], [2.521, 5.496, 13.204], [3.711, 3.036, 14.496], [0.264, 5.753, 11.362], [0.096, 1.566, 15.744], [0.318, 5.77, 19.752], [7.468, 2.671, 12.203], [8.077, 1.106, 14.143], [7.244, 1.967, 18.08], [0.582, 9.323, 15.534], [5.929, 0.744, 13.864], [7.352, 6.256, 15.417], [5.641, 0.537, 17.73], [0.545, 1.758, 17.894], [4.571, 6.226, 13.379], [3.201, 1.781, 16.108], [9.101, -0.261, 15.561], [4.551, 7.439, 15.215], [1.472, 3.682, 14.741], [5.699, 5.904, 17.498], [8.358, 6.044, 13.466]]}, "notes_on_the_results": {"known_limit": "Where our DFT code holds a lanthanide's 4f shell in the core, it uses pslibrary's PAW files with an added f projector. That projector was set by agreement with VASP, so a repeat in VASP isn't wholly independent. "}, "run_times": ["melt and quench of 2 cells with the learned potential PET-MAD, 64 runs (164 atoms): 2,026 to 4,630 s each on 4 vCPUs (AMD EPYC, Intel Xeon).", "r²SCAN relaxation in our DFT code, 127 runs (164 atoms): 117 to 1,345 s each on 16 vCPUs (AMD EPYC, Intel Xeon).", "HSE06 single point in our DFT code, 4 runs (164 atoms): 503 to 930 s each on 16 vCPUs (AMD EPYC, Intel Xeon)."]}